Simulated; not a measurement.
{"formula": "Sb2Se3", "space_group": "Pnma", "property": "refractive index and optical absorption", "method": {"name": "r²SCAN+rVV10 by independent particles, moved to HSE06's gap, without excitons, local fields, phonons or spin–orbit coupling", "program": "dft", "known_error": "In our tests on 54 crystals with direct gaps over 1.2 eV, it missed the refractive index measured below the gap by 3% on average, while Abbe numbers were about a quarter too high, and absorption near the edge was often only half the measured."}, "notes": ["Local fields would lower the index and the absorption most for light polarised perpendicular to its chains. If p, d or f levels of Sb form a band edge, spin–orbit coupling mixes them, which can brighten a weak or forbidden transition, though not one that parity forbids, and can shrink the spread between polarisations.", "The onsets share the error of HSE06's gap. In our tests on 150 semiconductors to which it gave 1 to 4 eV, HSE06 missed the measured gap by 0.3 eV on average, and was up to about 1 eV too narrow in ionic ones.", "Coordinates of k are in the reciprocal axes of the conventional cell.", "The remaining notes are on the crystal's structure and ground state.", "Without spin–orbit coupling, a narrow gap in r²SCAN+rVV10 of a compound of Sb, Te, Hg or Tl can be too wide as well as too narrow."], "caution": "Some of these results are doubtful; see the notes after them.", "values": {"refractive_index_at_long_wavelengths": 3.89, "electronic_permittivity": 15.1, "refractive_index_at_589_nm": 5.36, "refractive_index_at_589_nm_by_polarisation": {"along a": 4.33, "along b": 6.02, "along c": 5.58}, "birefringence_at_long_wavelengths": 0.682, "birefringence_at_589_nm": 1.696, "abbe_number": null, "onset_of_direct_absorption_at_1_per_μm_eV": 1.5, "onset_above_band_gap_eV": 0.1, "onset_of_direct_absorption_at_10_per_μm_eV": 1.84, "direct_absorption_at_589_nm_per_μm": 26, "efficiency_of_an_ideal_solar_cell_0.5_μm_thick_by_direct_absorption_percent": 29.7}, "measured": ["The measured refractive index is 4.59, for light of 1,550 nm polarised along b, by ellipsometry, on an epitaxial film (Xiao et al., arXiv:2502.03818, 2025). In this crystal's measurements the axes have been renamed where needed, so that a, b and c should be those of about 11.68, 3.98 and 11.58 Å. The papers and the calculated cell may name them otherwise.", "The measured refractive index is 4.41, for light of 1,550 nm polarised along c, by ellipsometry, on an epitaxial film (Xiao et al., arXiv:2502.03818, 2025). In this crystal's measurements the axes have been renamed where needed, so that a, b and c should be those of about 11.68, 3.98 and 11.58 Å. The papers and the calculated cell may name them otherwise.", "An index that is measured with visible or near-infrared light lies above its long-wavelength limit, and the more so the nearer the light is to the gap.", "Measured: electronic permittivity 15.1 (Sb2S3 type, single crystal, along c, 90 K, infrared reflectivity).", "Measured: electronic permittivity 14.5 (Sb2S3 type, single crystal, in the basal plane, 90 K, infrared reflectivity).", "Measured: electronic permittivity 13.7 (along a, 300 K, infrared reflectance).", "Measured: refractive index 4.05 (at 1550 nm, crystalline state, ellipsometry).", "Measured: refractive index 4.939 (at 800 nm, crystalline state, ellipsometry).", "Measured: refractive index 5.132 (at 633 nm, crystalline state, ellipsometry)."], "structure": {"cell": {"a": 12.011, "b": 3.989, "c": 11.603}, "sites": [["Sb", "4c", 0.0302, 0.25, 0.1709], ["Sb", "4c", 0.3552, 0.25, 0.9615], ["Se", "4c", 0.0531, 0.25, 0.6287], ["Se", "4c", 0.2104, 0.25, 0.306], ["Se", "4c", 0.3721, 0.25, 0.5542]], "relaxed_in": "r²SCAN+rVV10", "starting_structure": "a measured one from the Crystallography Open Database"}, "ground_state": {"method": "r²SCAN+rVV10", "program": "dft", "energy_above_hull_meV_per_atom": 0, "magnetic_order": "none"}, "notes_on_the_results": {"notes": ["Every transition is moved up by 0.30 eV, which makes the least direct gap 1.44 eV, as in HSE06. The band gap in HSE06 is 1.41 eV, and without phonons nothing is absorbed between the two.", "The transition across r²SCAN+rVV10's least direct gap, at a point near k = (0, 0, 0.22), is weak: its Kane energy 2|p|²/m is 0.12 eV, as a mean over polarisations (0.35 along a, 0.00 along b and 0.00 along c). The first transition at that point whose mean Kane energy is 1 eV or more lies 0.10 eV higher.", "Some polarisation reaches 1 per μm at 1.48 eV, and at 1.69 eV all of them do, a spread of 0.21 eV. By axis, it is first reached at 1.57 eV along a, 1.69 eV along b and 1.48 eV along c.", "Up to 8 eV, the mean ε₂, smoothed, has a peak of 27 at 3.0 eV.", "Light of 589 nm lies above the direct gap, so the index there is the real part of a complex one, which we haven't tested and which can change fast with the wavelength. The mean index doesn't rise from 656 nm to 486, where it is 5.11 and 4.86, so it has no Abbe number.", "Sunlight (AM1.5G) offers 32.6 mA/cm² above the band gap of 1.41 eV, of which a film 500 nm thick on a mirror, with no reflection at its front, absorbs 29.2. With only the radiative loss of a perfect absorber with that gap, a film's efficiency would be 29.7%.", "Spin–orbit coupling, which is left out, narrows the least direct gap by 0.11 eV, and may move the onsets by as much."]}, "run_times": {"this_property": ["HSE06 single point with band energies (20 atoms, 32 k-points, bands at 4 k-points): 59 s on 32 vCPUs (AMD EPYC).", "r²SCAN+rVV10 single point with independent-particle optics, 2 runs (20 atoms, 32 k-points): 61 s (1 k-point for the optics, 31 empty bands) and 20 min (99 empty bands) on 4 vCPUs (AMD EPYC).", "Together these used 1.9 vCPU-hours."]}}